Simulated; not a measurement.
{"formula": "La6YSe8", "space_group": "Fm-3m", "property": "relaxed structure and formation energy", "method": {"name": "r²SCAN+rVV10", "program": "dft"}, "notes": ["A learned potential took the relaxation's first steps, and DFT finished it. No distortion of lower symmetry was looked for, except any that an order of spins or orbitals brings, so the crystal may be unstable against one.", "The hull is built from a list of measured and predicted phases of these elements, in the same method. Most of those were relaxed by a learned potential and then loosely by DFT, which in a few left the potential's cell as it was.", "In our tests the cohesive energies of 22 transition metals missed by 0.4 eV per atom on average, and a compound carries its elements' errors in proportion.", "The states at the Fermi level are averaged over about 0.1 eV.", "A label such as Se1 counts that element's sites, in the structure's order.", "The formation energy is relative to double hcp La, hcp Y (ferromagnetic in r²SCAN+rVV10, unlike the real metal; the moments lower that metal by about 40 meV per Y atom) and trigonal Se.", "Our list of phases has no other structure of this formula, so none was compared."], "values": {"formation_energy_eV_per_atom": -2.267, "energy_above_hull_meV_per_atom": 13, "cohesive_energy_eV_per_atom": 5.69, "band_gap_eV": 0.0, "states_at_fermi_level_per_eV_per_atom": 0.45, "unenhanced_sommerfeld_coefficient_mJ_per_K2_per_mol_of_atoms": 1.06, "density_g_per_cm3": 5.85, "volume_Å3_per_atom": 29.43, "magnetic_order": "none", "dimensions_of_bonding": 3, "is_polar": false, "nearest_neighbours_Å": {"Y–Se": 2.91, "La–Se": 3.02}, "neighbours": {"La": "6 Se at 3.02 Å [LaSe₆ octahedron, angles 86 to 94°]", "Y": "6 Se at 2.91 Å [YSe₆ octahedron]", "Se1": "6 La at 3.02 Å", "Se2": "1 Y at 2.91 Å and 4 La at 3.02 Å"}, "lowest_mixture_of_other_formulas": [{"formula": "LaSe", "space_group": "Fm-3m", "share_of_atoms": 0.622, "formation_energy_eV_per_atom": -2.274, "structure_is_from": "the Materials Project"}, {"formula": "La3YSe6", "space_group": "Pnnm", "share_of_atoms": 0.222, "formation_energy_eV_per_atom": -2.327, "structure_is_by_analogy": true}, {"formula": "LaY2Se4", "space_group": "Cmcm", "share_of_atoms": 0.156, "formation_energy_eV_per_atom": -2.24, "structure_is_from": "Alexandria"}], "energy_above_that_mixture_meV_per_atom": 13}, "structure": {"cell": {"a": 12.087}, "sites": [["La", "24d", 0, 0.25, 0.25], ["Y", "4a", 0, 0, 0], ["Se", "8c", 0.25, 0.25, 0.25], ["Se", "24e", 0.241, 0, 0]], "relaxed_in": "r²SCAN+rVV10", "before_relaxation": {"source": "a calculated one from the Alexandria database", "space_group": "Fm-3m", "cell": {"a": 12.138}, "sites": [["La", "24d", 0, 0.25, 0.25], ["Y", "4a", 0, 0, 0], ["Se", "8c", 0.25, 0.25, 0.25], ["Se", "24e", 0.2416, 0, 0]]}}, "notes_on_the_results": {"notes": ["Through its 6 Se, La shares edges with 8 La and 2 Y, and corners with 6 La (La–Se–La 176 to 180°). Through its 6 Se, Y shares edges with 12 La.", "The relaxed crystal is itself among the listed phases, one from Alexandria.", "No lower state came from starting with parallel or opposed spins. The first, coarse run had moments, which died in the relaxation."], "on_the_method": {"known_error": "On compounds with a large volume per atom in our tests, it missed measured formation enthalpies by 0.06 eV per atom and volumes by 1.7% on average. Its competing phases and elements may have used any of our builds. Put on one zero, their energies agreed within 0.13 meV per atom in nine of ten, but about one magnetic run in fifty ended in another state."}}, "run_times": {"relaxation_and_ground_state": ["The learned potential PET-MAD, first guess at the structure, which DFT may not use (15 atoms): 11 s on 4 vCPUs (AMD EPYC).", "r²SCAN+rVV10 single point, 7 runs (15 atoms): from 6 s (4×4×4 k-mesh, light settings) to 32 s (4×4×4 k-mesh, spin-polarised, light settings) on 4 vCPUs, summing to 2.1 min.", "r²SCAN+rVV10 single point, 4 runs (spin-polarised, light settings): from 17 s (15 atoms, 4×4×4 k-mesh) to 49 s (30 atoms, 32 k-points) on 16 vCPUs, summing to 2.0 min.", "r²SCAN+rVV10 relaxation, 2 runs (15 atoms, 5×5×5 k-mesh, spin-polarised, 5 steps): 10 to 16 s each on 16 vCPUs.", "r²SCAN+rVV10 single point with band energies (15 atoms, 5×5×5 k-mesh, bands at 29 k-points): 8 s on 16 vCPUs (AMD EPYC).", "Together these used 50 vCPU-minutes."]}}